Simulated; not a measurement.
{"formula": "LaAuSb2", "space_group": "P4/nmm", "property": "the elastic constants, and the bulk, shear and Young's moduli", "method": {"name": "small strains, starting from the crystal as relaxed in LDA", "program": "our DFT code", "run_in": "LDA", "as_run": ["Our DFT code strained the relaxed crystal, in LDA."], "in_general": "The cell is strained slightly along each independent direction, its atoms are relaxed, and the elastic constants are read from the stresses, in the ground state's own method and magnetic order. The moduli are Hill's means for a dense polycrystal at 0 K. They say how a perfect crystal gives at first, and nothing of when it yields or breaks. Our DFT code, VASP or ABINIT gives the forces and stresses, and our own scripts fit the constants to them. Outside our DFT code they also relax the atoms, and they correct VASP's stress for its cutoff."}, "notes": ["Our DFT code strained the relaxed crystal, in LDA."], "structure": {"origin_choice": 2, "cell": {"a": 4.395, "c": 10.234}, "sites": [["La", "2c", 0.25, 0.25, 0.2528], ["Au", "2a", 0.75, 0.25, 0], ["Sb", "2b", 0.75, 0.25, 0.5], ["Sb", "2c", 0.25, 0.25, 0.8282]], "relaxed_in": "LDA", "starting_structure": "a measured one from the Crystallography Open Database"}, "values": {"bulk_modulus_in_GPa": 80, "shear_modulus_in_GPa": 34, "Young's_modulus_in_GPa": 88}, "notes_on_the_results": {"notes": ["Elastic constants in GPa (atoms relaxed under strains of about 2%, x along a and y in the plane of a and b): C₁₁ = 130, C₁₂ = 55.6, C₁₃ = 63.6, C₃₃ = 96.2, C₄₄ = 34.1, C₆₆ = 48.1.", "A polycrystal, by Hill's mean: bulk modulus 79.7 GPa, shear modulus 33.5 GPa, Young's modulus 88.2 GPa, Poisson's ratio 0.32."]}, "run_times": {"this_calculation": ["Our DFT code, LDA relaxation in a fixed cell for the elastic constants, 4 runs (8 atoms, 1,792 k-points): from 46 s (4 steps) to 3.4 min (6 steps) on 16 vCPUs, summing to 6.5 min."]}}